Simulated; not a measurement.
{"formula": "La2Ir5P3", "space_group": "Ibam", "property": "optical response and colour of a metal", "method": {"name": "r²SCAN", "program": "dft", "known_error": "In our tests on 21 metals, its reflectance near 633 nm missed the measured one by 4 percentage points in the median, but by 19 to 28 in copper, TiN and AuAl₂, and in an earlier test by 38 in VN."}, "notes": ["The spectrum is that of independent particles, without local fields or spin–orbit coupling. The free electrons' damping isn't calculated, but taken as 0.1 eV. The transitions between bands are smeared by 0.1 eV, and their lifetimes, which would smooth peaks and dips, are left out.", "A reflectance is a flat surface's at normal incidence, and the colour is that of its mirror reflection in daylight. They and ε are means over polarisations. The film is free-standing and has that mean ε, and the sunlight is AM1.5G. The sphere is far smaller than the wavelength, and a value for a range is a mean over photon energy. The dip is the lowest clear local minimum from 390 to 750 nm, and its place is only rough.", "r²SCAN misplaces the f levels of La, so the transitions from or to them are unreliable.", "The lowest plasmon is taken as the first energy at which ε₁ rises through zero with an ε₂ under 2, or under 5 if that zero is sharp. The strongest peak of energy loss can lie far higher. Over 8 eV ε₁ often grazes zero, so the plasmon can be many eV wide, and another zero could have counted. Its energy hasn't been tested against measurement."], "values": {"unscreened_plasma_energy_of_free_electrons_eV": 2.32, "least_unscreened_plasma_energy_over_polarisations_eV": 1.85, "polarisation_of_plasmon_and_onset": "along c", "lowest_plasmon_eV": 16.38, "interband_onset_eV": null, "reflectance_percent": {"450 nm": 40, "550 nm": 48, "633 nm": 51, "650 nm": 52}, "permittivity_at_633_nm": {"ε1": 1.5, "ε2": 19}, "dip_in_reflectance": {"wavelength_nm": 440, "reflectance_percent": 39}, "interband_ε2": {"0.5 eV": 68, "0.75 eV": 43, "1 eV": 30, "1.25 eV": 26, "1.5 eV": 23, "2 eV": 18, "3 eV": 13, "5 eV": 9.3}, "colour_CIELAB": {"L*": 75, "a*": -1, "b*": 8, "C*": 8}, "sunlight_absorbed_by_an_opaque_piece_percent": 47, "daylight_through_a_10_nm_film_percent": 27, "width_of_hyperbolic_range_eV": 0.0, "absorption_of_a_small_sphere_in_water_um2_per_um3": {"400 to 700 nm": 15, "700 to 1350 nm": 5.3}, "mean_interband_ε2_from_800_to_2500_nm": 35}, "structure": {"cell": {"a": 9.498, "b": 12.696, "c": 5.783}, "sites": [["La", "8j", 0.2337, 0.3705, 0], ["Ir", "4a", 0, 0, 0.25], ["Ir", "8g", 0, 0.2165, 0.25], ["Ir", "8j", 0.114, 0.6204, 0], ["P", "4b", 0.5, 0, 0.25], ["P", "8j", 0.1398, 0.1127, 0]], "relaxed_in": "r²SCAN", "starting_structure": "a guess, made by putting other elements into another crystal's structure, and relaxing or resizing it with learned potentials"}, "ground_state": {"method": "r²SCAN", "program": "dft", "energy_above_hull_meV_per_atom": 20, "magnetic_order": "none"}, "notes_on_the_results": {"notes": ["The free electrons' plasma energy is 2.32 eV (2.3 along a, 1.8 along b and 2.7 along c). The plasmon is given for light polarised along c, where the crystal conducts best. That polarisation's ε₁ first rises through zero at 0.86 eV, but with an ε₂ of 29 that is too damped to count as a plasmon. The lowest zero that is sharp, or has little loss, is the plasmon at 16.38 eV.", "For light polarised along c, the ε₂ of the transitions between bands is already over 1 at 0.3 eV, the lowest energy that is looked at, so no onset is given. A clear window, in which it stays under 1 just above the plasmon, is looked for only where the plasmon lies under 5 eV.", "At 633 nm, depending on the polarisation, it reflects 49% along a, 51% along b and 54% along c, a contrast of 5 points.", "The absorption of a small sphere of it in water has no strong, clear peak between 0.5 and 5 eV, but rises to 45 μm² per μm³ by 5 eV. The sphere's plasmon needs ε₁ near −3.5 and a small ε₂.", "From 6.49 eV to 7.43 eV, ε₁ is negative for one polarisation and positive for another, and that is the widest of several such stretches. But to count as hyperbolic it has to be larger in size than ε₂ in both, and no such range is 0.05 eV wide. Within that stretch it comes nearest at 7.00 eV, where ε is −1.3 + 8.1i along a, 1.1 + 7.3i along b and 0.40 + 7.7i along c."]}, "run_times": {"this_property": ["r²SCAN single point with independent-particle optics (20 atoms, 192 k-points, 96-point k-mesh for the optics, 325 bands, k·p interpolation between the k-points): 76 s on 16 vCPUs (AMD EPYC)."]}}